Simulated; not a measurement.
{"step": "(CH3)2NNH2* → CH3N(CH2)NH2* + H*", "covered_by": "dmpd*, 2 in the cell, or 1.3 a nm²", "abbreviations": {"dmpd": "2,4-dimethylpentadienyl, C7H11"}, "face": "Ru(0001)", "about": "Part of a network of reactions for the thermal atomic layer deposition of Ru on itself. The slab was cut from the crystal at rev-vdW-DF2's lattice (a = 2.711, c = 4.276 Å), and is 6.4 Å thick, with its lowest 50% of atoms held. In rev-vdW-DF2's tests of this slab with Cl, CO and an adatom, a finer k-mesh than the energies' moved an energy of adsorption by up to 0.01 eV (0.5%), a wider cell (where the site was the same) by 0.01 eV (0.6%), and more held layers by 0.07 eV (3.3%), where the percentages are of those energies' mean size.", "method": "Plane-wave PAW DFT in our DFT code. rev-vdW-DF2 made the structures and vibrations, from starts that learned potentials proposed, and r²SCAN+rVV10, optB88-vdW and RPBE are single points on those structures. optB88-vdW is close kin to rev-vdW-DF2, so their agreement shows little. RPBE has no dispersion, so it binds large fragments too weakly, to the slab and to each other. A star marks what is adsorbed. Energies are electronic, with no zero-point energy unless they say so. PET-MAD ran with D3 dispersion. The slab is Ru100, with its lowest 50 atoms held, in a cell of 1.59 nm² by 25 Å, with a dipole correction. Its k-mesh is 2×2 shifted for structures and 3×3 shifted for energies, which are extrapolated from a Gaussian smearing of 0.2 eV. Each energy had a search for lower electronic states. rev-vdW-DF2's also tested for a magnet, and the other methods have spin only where it found one. In a bond or a structure the slab's atoms are marked (s) and the layer's (l), and z is from the slab's highest atom under the layer alone. Atoms count as bonded within 1.22 times the sum of their covalent radii plus 0.1 Å, and hollows of different stacking aren't told apart. Wavenumbers are with the slab held still, so by the reduced mass the stretch of a bond to one of its atoms is too low, by up to about half where that atom is much the lighter. The layer is held still too, so the stretch of a heavy atom's bond to one of its light atoms can be several times too low. The layer's copies are spectators, and whatever the equation names is added to them. Every structure has that same count, which stay whole on the slab but are arranged anew, and its energy is taken against the layer alone, as its own search arranged it, which needn't be the lowest way. What is added can squeeze the spectators into the rest of a small cell, which can cost more than on a wide face at this coverage. Only a metal atom that is added, bare or in a complex, may bond to spectators, and not if one of its ligands is their like. Any other bond to one counts as another species, and so as another step. Whether such a layer would form, or last at a process's temperature, isn't tested here. Each reactant and product is at its lowest found, in a cell of its own with the whole layer.", "the_layer_alone_in_rev-vdW-DF2": {"copies_by_their_bonds": {"C to 1 Ru (×3); C to 3 Ru (×2); H to 1 Ru": 2}}, "search": "The learned potential PET-MAD began 18 scans and 40 guesses with the bonds half made, tried tops in 112 further arrangements of the spectators, and refined the lowest. DFT tried 3 of its lowest paths, and a lower one may exist. Moves between sites, of the spectators too, are taken to be faster than the step.", "known_errors": ["Against 15 barriers of small molecules on Ru, Rh, Ir and NiAl, derived from measurements (three are those of functionals that match molecular beams, one of them RPBE), the mean absolute error was 0.41 eV (46% of the mean size) in rev-vdW-DF2, 0.50 (55%) in r²SCAN+rVV10, 0.35 (39%) in optB88-vdW and 0.16 (18%) in RPBE. On average rev-vdW-DF2 put the 7 from the gas 0.56 eV (77%) too low, the 5 splittings on the surface 0.29 eV (31%) too low and the 3 recombinations 0.28 eV (22%) too high. In rev-vdW-DF2, 29 differences between them of over 0.2 eV (0.87 on average) were 58% off, and 86% had the right sign. So rev-vdW-DF2 missed our pass mark (0.2 eV and 25%, with differences under 50% off and 85% right in sign). RPBE met it. Trends between faces are barely tested. No measured case had a halogen, a precursor or a large ligand, or was on Mo or a silicide.", "That check is of clean faces. Among spectators only two values were checked, water's binding among O on Ru and CO's barrier to burning among O on Rh (with 0.44 of a layer, against the measured 0.5), and the mean absolute error was 0.18 eV (20% of the mean size) in rev-vdW-DF2, 0.33 (37%) in r²SCAN+rVV10, 0.18 (21%) in optB88-vdW and 0.27 (30%) in RPBE. These are too few for a pass.", "A lower arrangement may exist. A fragment that is no step's reactant has seldom had such a start.", "Of 161 random states and tops on covered faces, a search twice as long from another seed found one lower by over 0.1 eV for 29 (18%), by 1.12 eV at most, and only a higher one for 25. It found one for 1 of the 2 that had none.", "In 14 random cases with no spin in the narrower cells, VASP's r²SCAN+rVV10 gave the saddles' heights over their two ends within 0.008 eV of this program's on average (1.0% of their mean size), and 0.04 eV at worst."], "outcome": "The top is a saddle that was converged on DFT's forces, with a negative curvature along its mode. DFT relaxations from its two sides gave the structures before and after it. Those could stop at 0.05 eV/Å, so either may be a shelf and no true minimum.", "top_above_the_reactants_eV": {"covered": {"rev-vdW-DF2": 0.64, "r²SCAN+rVV10": 0.62, "optB88-vdW": 0.77, "RPBE": 0.84, "range": "0.22 eV, 31% of their mean size (0.15 eV without RPBE)"}, "clean": {"rev-vdW-DF2": 0.55, "r²SCAN+rVV10": 0.54, "optB88-vdW": 0.66, "RPBE": 0.7}}, "top_above_the_free_molecule_eV": {"covered": {"rev-vdW-DF2": -0.88, "r²SCAN+rVV10": -1.07, "optB88-vdW": -0.82, "RPBE": 0.69, "range": "1.76 eV, 203% of their mean size (0.25 eV without RPBE)", "signs": "differ, but only by RPBE's"}, "clean": {"rev-vdW-DF2": -1.26, "r²SCAN+rVV10": -1.52, "optB88-vdW": -1.15, "RPBE": 0.21}}, "rise_of_the_top_from_the_clean_face_eV": {"rev-vdW-DF2": 0.38, "r²SCAN+rVV10": 0.45, "optB88-vdW": 0.33, "RPBE": 0.48, "range": "0.15 eV, 37% of their mean size (0.12 eV without RPBE)", "signs": "agree"}, "rates": {"about": "By transition-state theory, at kT/h over the highest in free energy of the top and the two sides, with no tunnelling, diffusion or count of equivalent paths. Where two fragments meet, a constant is per site, and is to be multiplied by both coverages. The adsorbate's atoms vibrate harmonically on a rigid slab, with imaginary modes and those under 50 cm⁻¹ raised to that, which understates the entropy of what is loosely bound. They leave out the layer's own vibrations and the entropy of its arrangements. The products apart have no energy here, so no rise to them is counted.", "°C": [200, 300, 400], "forward": {"rev-vdW-DF2_zero_point_change_to_the_top_eV": -0.15, "rev-vdW-DF2_prefactor_over_the_top_at_300_°C_per_s": "2.8e+12", "log10_rate_constant_per_s": {"rev-vdW-DF2": [7.2, 8.2, 8.9], "r²SCAN+rVV10": [7.4, 8.3, 9.0], "optB88-vdW": [5.9, 7.0, 7.9], "RPBE": [5.1, 6.5, 7.4], "range": [2.3, 1.8, 1.6], "range_without_RPBE": [1.5, 1.3, 1.1]}}, "from_the_gas": {"about": "Of an ideal gas that is trapped at every collision, and then either leaves or takes this step, on 15 sites a nm². It assumes a free way to where the path begins, which may be a ready hole in the layer, so the real chance may be orders of magnitude lower.", "collisions_per_site_and_s_at_10_Pa": [10000.0, 9500.0, 8700.0], "log10_chance_per_collision_if_the_way_in_is_free": {"rev-vdW-DF2": [0.0, 0.0, 0.0], "r²SCAN+rVV10": [0.0, 0.0, 0.0], "optB88-vdW": [0.0, 0.0, 0.0], "RPBE": [-12.0, -10.8, -9.9], "range": [12.0, 10.8, 9.9], "range_without_RPBE": [0.0, 0.0, 0.0]}}}, "in_rev-vdW-DF2": {"apart": {"(CH3)2NNH2*": "N to 1 Ru (×2)", "H*": "H to 3 Ru"}, "along_the_path": {"before": {"eV_against_the_top_on_the_structures_mesh": -0.56, "parting_C6–H7_Å": 1.1, "bonded": "N to 1 Ru (×2)"}, "top": {"eV_against_the_top_on_the_structures_mesh": 0.0, "parting_C6–H7_Å": 1.45, "bonded": "N to 1 Ru (×2); C to 1 Ru; H to 1 Ru"}, "after": {"eV_against_the_top_on_the_structures_mesh": -0.97, "parting_C6–H7_Å": 2.67, "bonded": "N to 1 Ru (×2); C to 1 Ru; H to 3 Ru"}}, "at_the_top": {"bonds_to_the_slab_Å": {"N5–Ru(s)": [2.3], "C6–Ru(s)": [2.28], "H7–Ru(s)": [1.69], "N10–Ru(s)": [2.19]}, "own_bonds_Å": {"C1–N5": 1.48, "N5–C6": 1.48, "N5–N10": 1.46}, "bader_charge_e": -0.04, "bader_charges_e": {"C1": 0.29, "N5": -0.64, "C6": 0.14, "N10": -0.68}, "work_function_eV": {"the_layer_alone": 3.85, "with_it": 3.23}, "wavenumbers_cm-1": "970i 114 125 139 205 265 300 329 380 440 487 572 601 767 781 927 1008 1025 1095 1114 1172 1193 1272 1373 1398 1417 1432 1535 1843 2819 2888 2995 3033 3039 3174 3267", "to_the_nearest_spectators_Å": ["H8–H(l) 2.26", "H4–H(l) 2.33"], "structure_Å": "C1 0.00 0.00 3.23; H2 0.53 0.25 4.16; H3 -0.13 -1.09 3.13; H4 -0.99 0.47 3.22; N5 0.75 0.50 2.06; C6 0.98 1.95 2.12; H7 2.12 2.43 1.37; H8 0.02 2.47 2.23; H9 1.59 2.19 3.03; N10 2.07 -0.12 1.98; H11 1.96 -1.13 2.12; H12 2.69 0.27 2.71; Ru(s) -0.04 0.12 -0.07; Ru(s) 1.27 2.47 -0.08; Ru(s) 2.66 0.05 -0.13; H(l) -2.07 3.04 2.85; H(l) -3.06 -0.41 2.62"}}, "notes": ["Some of the clean face's values are from a cell of another width."], "doubts": ["The barrier to getting through the layer from the gas has no estimate here, and may be what limits this step."], "run_times": ["a search for a fragment's layers with the learned potential PET-MAD (244 atoms): 5,777 s on 16 vCPUs (AMD EPYC).", "anneals by molecular dynamics, and relaxations with a learned potential, and not DFT (136 atoms): 109 s on one shared H100.", "relaxations with a learned potential, and not DFT (136 atoms): 1 s on one shared H100.", "rev-vdW-DF2 relaxation of a slab in our DFT code, 4 runs (136 atoms): 282 to 364 s each on 16 vCPUs (AMD EPYC).", "rev-vdW-DF2 single point on a slab in our DFT code, with a search for lower electronic states, 4 runs (136 to 148 atoms): 92 to 1,771 s each on 16 vCPUs (AMD EPYC, Intel Xeon).", "a search for a fragment's poses with the learned potential PET-MAD (112 atoms): 613 s on 16 vCPUs (AMD EPYC).", "a search for a step's saddles with the learned potential PET-MAD, 2 runs (112 to 148 atoms): 1,341 to 1,982 s each on 16 vCPUs (Intel Xeon).", "a search for a fragment's poses among spectators with the learned potential PET-MAD (148 atoms): 554 s on 16 vCPUs (AMD EPYC).", "rev-vdW-DF2 search for a saddle and its ends in our DFT code, with the learned potential PET-MAD choosing the steps (148 atoms): 2,071 s on 16 vCPUs (AMD EPYC).", "r²SCAN+rVV10 single point on a slab in our DFT code, with a search for lower electronic states, 2 runs (136 to 148 atoms): 489 to 609 s each on 16 vCPUs (AMD EPYC, Intel Xeon).", "optB88-vdW single point on a slab in our DFT code, with a search for lower electronic states, 2 runs (136 to 148 atoms): 145 to 196 s each on 16 vCPUs (AMD EPYC, Intel Xeon).", "RPBE single point on a slab in our DFT code, with a search for lower electronic states, 2 runs (136 to 148 atoms): 117 to 213 s each on 16 vCPUs (AMD EPYC, Intel Xeon).", "rev-vdW-DF2 force constants of an adsorbate by finite differences in our DFT code, 2 runs (148 atoms): 1,533 to 4,566 s each on 16 vCPUs (Intel Xeon)."]}